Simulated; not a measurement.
{"formula": "NiGeAsO6", "space_group": "P-31c", "property": "electric field gradients and quadrupole couplings", "method": {"name": "r²SCAN+U (U = 2.4 eV on Ni)", "program": "our DFT code", "known_error": "In our tests on 74 crystals, none a known magnet or with a U, 83 quadrupole couplings lay typically 10% from the measured ones, but small ones can be far off, and in four salts with nearly degenerate d orbitals Fe's Mössbauer splittings were mostly 1.6 to 3 times too large."}, "notes": ["The gradients are for atoms at rest. Vzz is the tensor's principal value of largest size. A coupling is the size of eQVzz/h, for the isotope's tabulated quadrupole moment Q (Stone, IAEA, INDC(NDS)-0833, 2021).", "The gradient at Ni is less sure than the known error says. In our repeats of gradients over 0.3 × 10²¹ V/m² that passed our other checks, our DFT code's and VASP's sizes differed by over a quarter at 17 of 48 sites of Ni and 12 of 44 of Ir, against 4% of all others.", "The gradients are those of the magnetic state, whose order, uneven filling of the orbitals or slight distortion can give a site a gradient or an asymmetry that the structure's symmetry forbids. Where it makes a site's atoms differ, the largest is given. An NQR line leaves out the hyperfine field of that order, which would split it.", "The remaining notes are on the crystal's structure and ground state.", "r²SCAN+U can choose the wrong magnetic order, or give one to a crystal that really has none."], "caution": "Some of these results are doubtful; see the notes after them.", "structure": {"cell": {"a": 4.842, "c": 8.59}, "sites": [["Ni", "2b", 0, 0, 0], ["Ge", "2c", "1/3", "2/3", 0.25], ["As", "2d", "2/3", "1/3", 0.25], ["O", "12i", 0.0086, 0.3585, 0.6338]], "relaxed_in": "r²SCAN+U (U = 2.4 eV on Ni)", "starting_structure": "a calculated one from the Alexandria database"}, "values": {"sites": {"Ni": {"Vzz_1e21_V_per_m2": 1.1, "asymmetry": 0.0, "isotope": "61Ni", "quadrupole_coupling_size_MHz": 4.31, "highest_NQR_line_MHz": 2.16}, "Ge": {"Vzz_1e21_V_per_m2": 2.93, "asymmetry": 0.0, "isotope": "73Ge", "quadrupole_coupling_size_MHz": 13.9, "highest_NQR_line_MHz": 2.31}, "As": {"Vzz_1e21_V_per_m2": 2.1, "asymmetry": 0.0, "Vzz_axis": "along c", "isotope": "75As", "quadrupole_coupling_size_MHz": 15.8, "highest_NQR_line_MHz": 7.89}, "O": {"Vzz_1e21_V_per_m2": -7.95, "asymmetry": 0.81, "isotope": "17O", "quadrupole_coupling_size_MHz": 4.92, "highest_NQR_line_MHz": 1.34}}}, "ground_state": {"method": "r²SCAN+U", "program": "our DFT code", "energy_above_hull_meV_per_atom": 121, "magnetic_order": "ferromagnetic"}, "notes_on_the_results": {"notes": ["By Löwdin's projections, As's p orbital along the axis of Vzz holds 0.66 electrons, and the two across it 0.66 each on average. These counts move charge from anions to cations, so they compare only between sites with like neighbours, and to about 0.03 electron. In our tests an imbalance of under 0.2 electron followed the gradient poorly.", "At Ni, Ge and O, a coarser mesh of k-points may change the gradient by up to a quarter, or by 0.04 × 10²¹ V/m² where it is small.", "Where the asymmetry is near 1, Vzz's sign and axis say little.", "The remaining notes are on the crystal's structure and ground state.", "The Ni ions lie on a symmetry axis and, by a rough count from the net moment, may have their d level partly filled. Uniform strains that split it led to no clearly lower state, but no run started from a Jahn–Teller distortion that alternates from ion to ion. So r²SCAN+U could have missed a gap that needs such a distortion, or an order of the orbitals or charges.", "The electrons with a U may settle in several states, and this is the lowest that a search found in this cell.", "The crystal comes out as a metal with its U, which suits insulators: a U favours moments, and an order of charges or orbitals that would open a gap can be missed."]}, "run_times": {"this_property": ["Our DFT code, r²SCAN+U single point with electric field gradients, 2 runs (18 atoms, spin-polarised): 29 s (600 k-points) and 47 s (1,296 k-points) on 16 vCPUs (AMD EPYC).", "Our DFT code, r²SCAN+U single point (18 atoms, 768 k-points, spin-polarised): 50 s on 16 vCPUs (AMD EPYC).", "Together these used 34 vCPU-minutes."]}}